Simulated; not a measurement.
{"formula": "ZrCo2Zn", "space_group": "P4/mmm", "property": "relaxed structure and formation energy", "method": {"name": "r²SCAN", "program": "dft", "known_error": "On magnetic metals in our tests, it missed measured formation enthalpies by 0.08 eV per atom and volumes by 2% on average. Its competing phases and elements may have used any of our builds. Put on one zero, their energies agreed within 0.13 meV per atom in nine of ten, but about one magnetic run in fifty ended in another state."}, "notes": ["A learned potential took the relaxation's first steps, and DFT finished it. No distortion of lower symmetry was looked for, except any that an order of spins or orbitals brings, so the crystal may be unstable against one.", "The hull is built from a list of measured and predicted phases of these elements, in the same method. Most of those were relaxed by a learned potential and then loosely by DFT, which in a few left the potential's cell as it was.", "In our tests the cohesive energies of 22 transition metals missed by 0.4 eV per atom on average, and a compound carries its elements' errors in proportion.", "The states at the Fermi level are averaged over about 0.1 eV.", "The formation energy is relative to ω-Zr (lower in r²SCAN than its usual form), ferromagnetic fcc Co (lower in r²SCAN than its usual form) and hcp Zn.", "r²SCAN puts the magnetic metals Cr, Fe and Co too low in energy beside many of their compounds, so one that has been made can seem unstable, most of all where that element is among its competing phases. In our tests, the formation energies of CoSb, Co₂P, Zr₂Co, HfCo₂, FeGe, FeSi and Cr₃Si lay about 0.1 to 0.2 eV per atom above measured ones, but those of Pt's alloys with Cr or Fe (CrPt₃, FePt, FePt₃ and Fe₃Pt) lay about as far below.", "r²SCAN can give a metal moments that are too large, or that the real one lacks, and can choose the wrong order."], "values": {"formation_energy_eV_per_atom": -0.133, "energy_above_hull_meV_per_atom": 126, "cohesive_energy_eV_per_atom": 4.29, "band_gap_eV": 0.0, "states_at_fermi_level_per_eV_per_atom": 0.08, "unenhanced_sommerfeld_coefficient_mJ_per_K2_per_mol_of_atoms": 0.19, "density_g_per_cm3": 8.26, "volume_Å3_per_atom": 13.79, "magnetic_order": "antiferromagnetic", "kind_of_order_is_decided_in_this_method": true, "net_moment_μB_per_formula_unit": 0.0, "dimensions_of_bonding": 3, "is_polar": false, "nearest_neighbours_Å": {"Co–Zn": 2.62, "Zr–Co": 2.62}, "neighbours": {"Zr": "8 Co at 2.62 Å, 4 Zn at 2.91 Å and 2 Zr at 3.25 Å", "Co": "4 Zr at 2.62 Å, 4 Zn at 2.62 Å and 4 Co at 2.91 Å", "Zn": "8 Co at 2.62 Å and 4 Zr at 2.91 Å"}, "shortest_distances_of_other_pairs_Å": {"Zn–Zn": 3.25}, "lowest_mixture_of_other_formulas": [{"formula": "Zr6Co23", "space_group": "Fm-3m", "share_of_atoms": 0.63, "formation_energy_eV_per_atom": -0.195, "structure_is_from": "the Materials Project"}, {"formula": "ZrZn2", "space_group": "Fd-3m", "share_of_atoms": 0.326, "formation_energy_eV_per_atom": -0.374, "structure_is_from": "the Materials Project"}, {"formula": "ZrZn3", "space_group": "P6_3/mmc", "share_of_atoms": 0.043, "formation_energy_eV_per_atom": -0.322, "structure_is_from": "the Materials Project"}], "energy_above_that_mixture_meV_per_atom": 126}, "structure": {"cell": {"a": 4.121, "c": 3.248}, "sites": [["Zr", "1a", 0, 0, 0], ["Co", "2e", 0, 0.5, 0.5], ["Zn", "1c", 0.5, 0.5, 0]], "relaxed_in": "r²SCAN", "before_relaxation": {"source": "a calculated one from the Open Quantum Materials Database", "space_group": "P4/mmm", "cell": {"a": 4.059, "c": 3.316}, "sites": [["Zr", "1a", 0, 0, 0], ["Co", "2e", 0, 0.5, 0.5], ["Zn", "1c", 0.5, 0.5, 0]]}}, "notes_on_the_results": {"notes": ["Another structure of this formula, one from the Materials Project in space group Fm-3m, lies 92 meV per atom below the crystal. That structure has a formation energy of −0.225 eV per atom and 13.9 Å³ per atom, and is listed with 4 atoms in its primitive cell. On its own mesh of k-points, that structure's gap is zero in r²SCAN.", "Its electrons could fill whole bands, but these overlap the next by at least 0.72 eV."]}, "run_times": {"relaxation_and_ground_state": ["The learned potential PET-OMat, first guess at the structure, which DFT may not use (4 atoms): 9 s on 4 vCPUs (AMD EPYC).", "r²SCAN single point, 18 runs: from 6 s (4 atoms, 576 k-points, light settings) to 48 s (8 atoms, 810 k-points, spin-polarised) on 4 vCPUs (Intel Xeon), summing to 5.1 min.", "r²SCAN relaxation, 3 runs (4 atoms, 686 k-points): from 12 s (5 steps) to 18 s (spin-polarised, 6 steps) on 4 vCPUs (Intel Xeon), summing to 47 s.", "r²SCAN relaxation, 2 runs (5 steps): 7 s (4 atoms, 3,920 k-points) and 19 s (8 atoms, 384 k-points, spin-polarised) on 16 vCPUs.", "r²SCAN single point with band energies (8 atoms, 810 k-points, bands at 186 k-points, spin-polarised): 8 s on 16 vCPUs (AMD EPYC).", "Together these used 33 vCPU-minutes."]}}